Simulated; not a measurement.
{"formula": "Tl2BaSn2S4", "space_group": "C2/m", "property": "electric field gradients and quadrupole couplings", "method": {"name": "r²SCAN+rVV10", "program": "dft", "known_error": "In our tests on 74 crystals, 83 quadrupole couplings of various elements lay typically 10% from the measured ones, and within 25% four times in five, though small ones can be far off."}, "notes": ["The gradients are for atoms at rest. Vzz is the tensor's principal value of largest size. A coupling is the size of eQVzz/h, for the isotope's tabulated quadrupole moment Q (Stone, IAEA, INDC(NDS)-0833, 2021). A site's number counts its element's sites in the structure's order.", "Spin–orbit coupling is left out, which can move the gradients at and beside Tl and Sn. In our tests it moved some heavy elements' by next to nothing, and Bi's in Bi₂Se₃ by over half.", "We haven't compared a gradient at Tl with measurement, so the known error doesn't cover it.", "The remaining notes are on the crystal's structure and ground state.", "Without spin–orbit coupling, a narrow gap in r²SCAN+rVV10 of a compound of Sb, Te, Hg or Tl can be too wide as well as too narrow.", "With spin–orbit coupling a gap in r²SCAN+rVV10 is usually too narrow, so it needn't be nearer the real one than the gap without."], "structure": {"cell": {"a": 18.396, "b": 4.046, "c": 7.98, "beta": 117.49}, "sites": [["Tl", "4i", 0.1047, 0, 0.579], ["Ba", "2a", 0, 0, 0], ["Sn", "4i", 0.2923, 0, 0.899], ["S", "4i", 0.1861, 0, 0.2751], ["S", "4i", 0.4306, 0, 0.1906]], "relaxed_in": "r²SCAN+rVV10", "starting_structure": "a calculated one from the Alexandria database"}, "values": {"sites": {"Tl": {"Vzz_1e21_V_per_m2": -9.45, "asymmetry": 0.49}, "Ba": {"Vzz_1e21_V_per_m2": -13.4, "asymmetry": 0.37, "isotope": "137Ba", "quadrupole_coupling_size_MHz": 76.3, "highest_NQR_line_MHz": 39.0}, "Sn": {"Vzz_1e21_V_per_m2": -12.3, "asymmetry": 0.24}, "S1": {"Vzz_1e21_V_per_m2": -10.1, "asymmetry": 0.74, "Vzz_axis": "at 90° to its shortest bond (to Sn)", "isotope": "33S", "quadrupole_coupling_size_MHz": 16.9, "highest_NQR_line_MHz": 9.2}, "S2": {"Vzz_1e21_V_per_m2": 8.83, "asymmetry": 0.29, "Vzz_axis": "towards a neighbouring Sn", "isotope": "33S", "quadrupole_coupling_size_MHz": 14.8, "highest_NQR_line_MHz": 7.51}}}, "ground_state": {"method": "r²SCAN+rVV10", "program": "dft", "energy_above_hull_meV_per_atom": 76, "magnetic_order": "none"}, "notes_on_the_results": {"notes": ["By Löwdin's projections, S1's p orbital along the axis of Vzz holds 1.73 electrons, and the two across it 1.46 each on average; S2's p orbital along the axis of Vzz holds 1.41 electrons, and the two across it 1.62 each on average. These counts move charge from anions to cations, so they compare only between sites with like neighbours, and to about 0.03 electron. In our tests such counts followed large changes of a gradient, but not always those of about 10%."]}, "run_times": {"this_property": ["r²SCAN+rVV10 single point with electric field gradients (9 atoms, 135 k-points): 26 s on 4 vCPUs (Intel Xeon).", "r²SCAN+rVV10 single point (9 atoms, 135 k-points): 31 s on 4 vCPUs (Intel Xeon).", "Together these used 3.8 vCPU-minutes."]}}